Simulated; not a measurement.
{"title": "CH₃* + H* → CH₄(g), at two neighbouring rebonded atoms at a step's foot (Si–CH₃ and Ge–H) on Si(001)-2×1 with rebonded SB steps", "sort": "recombinative desorption", "process": "epitaxy on Si from the vapour, or its doping, pretreatment or contamination", "equation": "CH₃* + H* → CH₄(g)", "surface": "Si(001)-2×1 with rebonded SB steps: a strip of the top layer, three dimers long, that repeats every eight surface spacings. The steps cross its dimer rows, and the lower terrace's first atoms are bonded to their edges. It is clean but for the reacting site. The site is two neighbouring rebonded atoms at a step's foot (Si and Ge), of which the first bears CH₃ and the second H. In the equation, * marks a group on the surface.", "series": [{"series": "recombinative desorption, as the face changes (reaction: CH₃* + H* → CH₄(g); crystal: Si; cover of the other sites: none; site's atoms: Si and Ge)", "what_changes": "the face", "here": "(001)-2×1 with rebonded SB steps, at two neighbouring rebonded atoms at a step's foot (Si–CH₃ and Ge–H)"}, {"series": "recombinative desorption, as the reaction changes (crystal: Si; face: (001)-2×1 with rebonded SB steps; cover of the other sites: none; site: two neighbouring rebonded atoms at a step's foot; site's atoms: Si and Ge)", "what_changes": "the reaction", "here": "CH₃* + H* → CH₄(g), at two neighbouring rebonded atoms at a step's foot (Si–CH₃ and Ge–H)"}, {"series": "recombinative desorption, as the site's atoms change (reaction: CH₃* + H* → CH₄(g); crystal: Si; face: (001)-2×1 with rebonded SB steps; cover of the other sites: none; site: two neighbouring rebonded atoms at a step's foot)", "what_changes": "the site's atoms", "here": "at two neighbouring rebonded atoms at a step's foot (Si–CH₃ and Ge–H)"}, {"series": "recombinative desorption, as the cover of the other sites changes (reaction: CH₃* + H* → CH₄(g); crystal: Si; face: (001)-2×1 with rebonded SB steps; at two neighbouring rebonded atoms at a step's foot (Si–CH₃ and Ge–H))", "what_changes": "the cover of the other sites", "here": "none"}, {"series": "recombinative desorption, as the site changes (reaction: CH₃* + H* → CH₄(g); crystal: Si; face: (001)-2×1 with rebonded SB steps; cover of the other sites: none; site's atoms: Si and Ge)", "what_changes": "the site", "here": "at two neighbouring rebonded atoms at a step's foot (Si–CH₃ and Ge–H)"}], "method": {"slab": "The slab has 7 atomic layers, and was built at the bulk's r²SCAN+rVV10 lattice constants. Its lowest two layers are held, as is the underside's ending of H. The top's reconstruction and cover were chosen, and weren't tested against others. For this record DFT relaxed all but the 128 held atoms of the slab's 273 (GeSi₂₀₃CH₆₈), in a periodic cell of 15.37 by 30.75 Å at 90° (4.73 nm²) that is 22.5 Å high.", "dft": "Plane-wave PAW DFT in our DFT code, with a cutoff of 510 eV (around which the plane waves fade out), the single k-point (0.25, 0.25), Gaussian smearing of 0.02 eV and a dipole correction. Each gas is one molecule in a box, at the same cutoff. Structures were converged on r²SCAN+rVV10's own forces, to 0.03 eV/Å unless a doubt says otherwise, by our optimiser, in which a learned potential only chooses the next point. Each energy is then a single point with a search for lower electronic states, magnetic ones included. The values in HSE06-D3(BJ), rev-vdW-DF2 and RPBE are such single points on r²SCAN+rVV10's structures, and not those methods' own minima or saddles. RPBE has no dispersion term, so can put a state that dispersion binds, as it does a large adsorbed molecule, far too high.", "search": "Paths were searched with the potential PET-MAD (PET-MAD-S 1.6, learned from r²SCAN without spin), with D3(BJ) added. From 1 choice of reacting atoms it relaxed 95 poses with the bonds half made, tried to climb from 1 of them to saddles, and drove the bonds from 10 other starts, and found 10 paths, repeats included. 2 of the lowest paths were then tried in DFT. The record gives one that runs downhill from the gas if there is one, and otherwise the lowest, preferring those without side reactions. Each saddle has a negative curvature in DFT, and was followed down on both sides. A lower path, or another reaction altogether, may exist.", "zero_point_terms": "They are harmonic, from the vibrations of 12 atoms at and around the reacting bonds, with all the others held. Each is for r²SCAN+rVV10's own states, and needn't suit a method whose value is between others.", "warnings": "The optimiser's points go through the program's interface for dynamics, which can warn of a trajectory's energy whenever the search jumps to an unrelated structure. A real change of electronic state at a given structure shows against its single point, and is then listed as a doubt."}, "known_errors": ["This sort of step missed our check against measurements. Against 6 measured barriers to the desorption of H₂ from Si, Ge and diamond, and of HCl and HBr from Ge, with zero-point terms added and the lowest of our mechanisms for each, r²SCAN+rVV10 was off by 0.33 eV on average (15% of their mean size), and too high in 4. On the same structures the error was 0.34 eV (15%) in HSE06-D3(BJ), 0.43 eV (19%) in rev-vdW-DF2, 0.49 eV (21%) in RPBE. Of 8 differences over 0.3 eV between those cases, r²SCAN+rVV10 had the right sign in 8, and was off by 0.63 eV (39%) on average. Most of the references rest on desorption peaks with an assumed prefactor, and are uncertain by about 15%. The largest misses, on diamond, are each for one mechanism. ", "In 94 random steps of this kind, a second search with two to four times the tries found a path more than 0.1 eV lower, or one with no barrier, in 6, where barriers averaged 1.0 eV. Six slower ones hadn't ended, and neither search can find a mechanism that wasn't among its routes.", "On our structures, mostly of non-metals, VASP's single points repeated 133 of r²SCAN+rVV10's barriers to 0.008 eV on average (1% of their mean size), and 159 reaction energies to 0.012 eV (1%). A finer k-mesh moved such values by under 0.01 eV on average (under 1%), and by 0.17 eV at most.", "Energies are electronic ones, extrapolated to no smearing, with no zero-point, thermal or entropy terms and no spin–orbit coupling. They hold for this slab and coverage, and the slab's size wasn't varied for this case."], "doubts": ["Some of these results are doubtful; see the notes after them."], "reacting_bonds": {"site_and_mechanism": "the two groups join and leave", "bonds_to_form": ["C270–H269"], "bonds_to_break": ["Si23–C270", "Ge24–H269"]}, "outcome": "One saddle was found on the path.", "values": [{"quantity": "barrier", "definition": "The energy of the saddle less that of the surface before the step.", "eV": {"r²SCAN+rVV10": 2.58, "HSE06-D3(BJ)": 2.64, "rev-vdW-DF2": 2.48, "RPBE": 2.53}, "agreement": "The slab's 3 methods with dispersion span 0.16 eV, or 6% of r²SCAN+rVV10's value.", "zero_point_term_to_add_eV": {"r²SCAN+rVV10": -0.11}}, {"quantity": "reverse barrier, with further reactions", "definition": "The energy of the saddle less that of the path's end. It isn't that of the equation as written, since other bonds have changed too (in the path's end, Si1–Si57 parted).", "eV": {"r²SCAN+rVV10": 1.21, "HSE06-D3(BJ)": 1.39, "rev-vdW-DF2": 1.42, "RPBE": 1.59}, "agreement": "The slab's 3 methods with dispersion span 0.21 eV, or 17% of r²SCAN+rVV10's value.", "zero_point_term_to_add_eV": {"r²SCAN+rVV10": -0.13}}, {"quantity": "reaction energy, with further reactions", "definition": "The energy of the products apart less that of the surface before the step. It's negative where the step releases energy. The surface after is the lowest of 3 relaxed forms. It isn't that of the equation as written, since other bonds have changed too (in the surface after the step, Si1–Si57 parted).", "eV": {"r²SCAN+rVV10": 1.53, "HSE06-D3(BJ)": 1.48, "rev-vdW-DF2": 1.22, "RPBE": 0.89}, "agreement": "The slab's 3 methods with dispersion agree on the sign, and span 0.31 eV, or 20% of r²SCAN+rVV10's value. RPBE, without dispersion, has the same sign as r²SCAN+rVV10.", "zero_point_term_to_add_eV": {"r²SCAN+rVV10": 0.0}}, {"quantity": "reaction energy before anything leaves, with further reactions", "definition": "The energy of the path's end less that of the surface before the step. It isn't that of the equation as written, since other bonds have changed too (in the path's end, Si1–Si57 parted).", "eV": {"r²SCAN+rVV10": 1.37, "HSE06-D3(BJ)": 1.26, "rev-vdW-DF2": 1.06, "RPBE": 0.94}, "agreement": "The slab's 3 methods with dispersion agree on the sign, and span 0.31 eV, or 23% of r²SCAN+rVV10's value. RPBE, without dispersion, has the same sign as r²SCAN+rVV10.", "zero_point_term_to_add_eV": {"r²SCAN+rVV10": 0.02}}, {"quantity": "desorption energy of what leaves, with further reactions", "definition": "The energy of the products apart less that of the path's end. It includes the surface's relaxation afterwards, and no barrier to it was searched for. It isn't that of the equation as written, since other bonds have changed too (in the surface after the step, Si1–Si57 parted; in the path's end, Si1–Si57 parted).", "eV": {"r²SCAN+rVV10": 0.16, "HSE06-D3(BJ)": 0.23, "rev-vdW-DF2": 0.17, "RPBE": -0.05}, "agreement": "The slab's 3 methods with dispersion agree on the sign, and span 0.07 eV, or 44% of r²SCAN+rVV10's value. RPBE, without dispersion, has the opposite sign to r²SCAN+rVV10.", "zero_point_term_to_add_eV": {"r²SCAN+rVV10": -0.02}}], "rate_constants": {"about": "log₁₀ of rates in s⁻¹ over one saddle at one site, by harmonic transition-state theory. Each takes its method's energies, and r²SCAN+rVV10's quantum vibrations of the atoms that the zero-point terms cover, with those under 50 cm⁻¹ raised to that. The spread is that of the methods with dispersion. It isn't the whole error, since tunnelling, other paths, anharmonic motion and the other atoms' entropy are left out. None is given where a barrier is too low for the theory, or from a molecule that the method binds by under 3kT. They haven't been checked against measurements, and aren't rates of growth or etching.", "tables": [{"of": "From the surface before the step over the saddle.", "rates": [{"celsius": 400, "log10_per_second": {"r²SCAN+rVV10": -5.4, "HSE06-D3(BJ)": -5.9, "rev-vdW-DF2": -4.7, "RPBE": -5.1}, "spread_in_decades": 1.2}, {"celsius": 600, "log10_per_second": {"r²SCAN+rVV10": -1.1, "HSE06-D3(BJ)": -1.5, "rev-vdW-DF2": -0.6, "RPBE": -0.9}, "spread_in_decades": 0.9}, {"celsius": 800, "log10_per_second": {"r²SCAN+rVV10": 1.6, "HSE06-D3(BJ)": 1.3, "rev-vdW-DF2": 2.0, "RPBE": 1.8}, "spread_in_decades": 0.7}, {"celsius": 1000, "log10_per_second": {"r²SCAN+rVV10": 3.5, "HSE06-D3(BJ)": 3.2, "rev-vdW-DF2": 3.8, "RPBE": 3.6}, "spread_in_decades": 0.6}]}]}, "notes": ["HSE06-D3(BJ)'s values are less sure, since the program warned of the surface before the step, the saddle, the path's end and the surface after the step (dispersion reference change).", "In rev-vdW-DF2 the atoms' moments differ much from r²SCAN+rVV10's in the saddle."], "states": {"about": "All of these are r²SCAN+rVV10's, unless a key names another method. An atom's number is its place in the cell, and a bonded neighbour is any atom within about 1.3 times the sum of the covalent radii, which at a saddle can be a mere contact. Energies count from the surface before the step, with any arriving gas far away. An imaginary wavenumber is from DFT's curvature along a direction that the optimiser's model gave, so its size is a lower limit. Stiff vibrations are the harmonic ones above 1300 cm⁻¹, of the atoms around the reacting bonds alone. Bader's charges are left out where their basins were doubtful, and on a slab with covalent bonds between like atoms, where their signs can mislead. Löwdin's are on another scale, and are too positive by the electrons that their orbitals miss, as their mean shows. Atoms' moments are Hirshfeld's. A slab's gap and edges are those of the whole thin slab at its k-points, surface states and underside included, so they aren't the material's own. Those points omit Γ, so they can overstate even the slab's gap, and serve only to compare states. Where a molecule has no bound empty level, its LUMO is a state of its box. The dipole is the whole cell's, and is positive where its positive end is on top.", "in_order": [{"state": "the surface before the step", "is": "a minimum", "energy_eV": 0.0, "lengths_Å": {"C270–H269": 3.82, "Si23–C270": 1.88, "Ge24–H269": 1.54}, "stiff_vibrations_per_cm": [1445, 1447, 2052, 3020, 3106, 3108], "bonded_neighbours_Å": {"Si23": "C270 1.88, Si55 2.39, Si54 2.40, Si27 2.50", "Ge24": "H269 1.54, Si55 2.42, Si56 2.44, Si28 2.53", "H269": "Ge24 1.54", "C270": "H273 1.09, H272 1.09, H271 1.09, Si23 1.88"}, "loewdin_charges_e": {"Si23": 0.4, "Ge24": 0.05, "H269": -0.02, "C270": -0.72, "mean of all atoms": 0.04}, "moments_muB": {"cell": 0.0, "Si22": 0.19, "Si7": -0.15, "Si21": -0.13, "Si8": 0.12}, "gap_eV": {"r²SCAN+rVV10": 0.38, "HSE06-D3(BJ)": 0.67}, "band_edges_from_the_vacuum_eV": {"r²SCAN+rVV10": {"highest_filled": -4.99, "lowest_empty": -4.62}, "HSE06-D3(BJ)": {"highest_filled": -5.1, "lowest_empty": -4.42}}, "dipole_e_Å": -0.19}, {"state": "the path's start", "is": "a minimum", "energy_eV": 0.0, "lengths_Å": {"C270–H269": 3.82, "Si23–C270": 1.88, "Ge24–H269": 1.54}}, {"state": "the saddle", "is": "a saddle", "energy_eV": 2.58, "lengths_Å": {"C270–H269": 1.37, "Si23–C270": 2.12, "Ge24–H269": 1.97}, "angles_deg": {"Si23–C270–H269": 79, "Ge24–H269–C270": 175}, "imaginary_wavenumber_per_cm": 1216, "stiff_vibrations_per_cm": [1355, 1426, 1457, 2771, 3039, 3124], "bonded_neighbours_Å": {"Si23": "C270 2.12, Si55 2.36, Si54 2.43, Si27 2.50", "Ge24": "Si55 2.43, Si56 2.53, Si28 2.56", "H269": "C270 1.37", "C270": "H272 1.09, H271 1.09, H273 1.12, H269 1.37, Si23 2.12"}, "loewdin_charges_e": {"Si23": 0.33, "Ge24": -0.18, "H269": 0.18, "C270": -0.7, "mean of all atoms": 0.04}, "moments_muB": {"cell": 0.0, "Si22": 0.5, "Si21": -0.44, "Si2": -0.24, "Si1": 0.15}, "gap_eV": {"r²SCAN+rVV10": 0.34, "HSE06-D3(BJ)": 0.61}, "dipole_e_Å": 0.0}, {"state": "the path's end", "is": "a minimum", "energy_eV": 1.37, "lengths_Å": {"C270–H269": 1.09, "Si23–C270": 3.31, "Ge24–H269": 3.43}, "stiff_vibrations_per_cm": [1318, 1332, 1544, 1554, 3004, 3098, 3121, 3148], "bonded_neighbours_Å": {"Si23": "Si54 2.34, Si55 2.34, Si27 2.47", "Ge24": "Si55 2.49, Si56 2.51, Si28 2.61", "H269": "C270 1.09", "C270": "H271 1.09, H272 1.09, H273 1.09, H269 1.09"}, "loewdin_charges_e": {"Si23": 0.23, "Ge24": -0.13, "H269": 0.19, "C270": -0.63, "mean of all atoms": 0.04}, "gap_eV": {"r²SCAN+rVV10": 0.37, "HSE06-D3(BJ)": 0.64}, "dipole_e_Å": -0.27, "other_bonds_since_the_reactants": "Si2–Si57 formed, and Si1–Si57 parted"}, {"state": "the surface after the step", "is": "a minimum", "bonded_neighbours_Å": {"Si23": "Si55 2.34, Si54 2.34, Si27 2.47", "Ge24": "Si55 2.49, Si56 2.51, Si28 2.61"}, "loewdin_charges_e": {"Si23": 0.21, "Ge24": -0.12, "mean of all atoms": 0.04}, "moments_muB": {"cell": 0.0, "Si7": -0.15, "Si8": 0.15, "Si6": -0.12, "Si5": 0.11}, "gap_eV": {"r²SCAN+rVV10": 0.37, "HSE06-D3(BJ)": 0.64}, "band_edges_from_the_vacuum_eV": {"r²SCAN+rVV10": {"highest_filled": -5.03, "lowest_empty": -4.65}, "HSE06-D3(BJ)": {"highest_filled": -5.11, "lowest_empty": -4.48}}, "dipole_e_Å": -0.34, "other_bonds_since_the_reactants": "Si2–Si57 formed, and Si1–Si57 parted"}, {"state": "the leaving gas", "is": "a molecule of CH₄", "lengths_Å": {"C270–H269": 1.09}, "bonded_neighbours_Å": {"H269": "C270 1.09", "C270": "H273 1.09, H269 1.09, H272 1.09, H271 1.09"}, "loewdin_charges_e": {"H269": 0.21, "C270": -0.65, "mean of all atoms": 0.04}, "homo_lumo_gap_eV": {"r²SCAN+rVV10": 9.74, "HSE06-D3(BJ)": 10.18}}]}, "structures": {"about": "Positions in Å of the reacting groups and the atoms that hold them, with the vacuum along +z. The slab is periodic in its plane, so two bonded atoms may be printed a cell apart. The minima and saddles are r²SCAN+rVV10's.", "the path's start": "Si23 7.69 10.60 13.77; Ge24 11.53 10.47 13.73; Si27 7.75 13.09 13.59; Si28 11.49 13.00 13.59; Si54 5.80 9.83 12.52; Si55 9.55 9.80 12.50; Si56 13.55 9.83 12.53; H269 11.50 10.00 15.19; C270 7.70 9.94 15.53; H271 7.68 8.85 15.54; H272 8.60 10.27 16.06; H273 6.83 10.31 16.08", "the saddle": "Si23 7.88 10.64 13.59; Ge24 11.36 10.43 13.96; Si27 7.79 13.13 13.58; Si28 11.47 12.96 13.60; Si54 5.83 9.82 12.59; Si55 9.68 9.82 12.31; Si56 13.41 9.81 12.61; H269 9.68 10.19 14.95; C270 8.45 10.02 15.54; H271 8.66 8.98 15.78; H272 8.70 10.69 16.35; H273 7.33 10.04 15.57", "the path's end": "Si23 7.68 10.70 13.31; Ge24 11.49 10.41 14.12; Si27 7.74 13.16 13.57; Si28 11.49 12.98 13.64; Si54 5.65 9.81 12.55; Si55 9.68 9.78 12.52; Si56 13.36 9.80 12.55; H269 8.59 9.82 15.86; C270 7.71 9.43 16.37; H271 7.72 8.34 16.31; H272 7.73 9.75 17.40; H273 6.79 9.80 15.90"}, "notes_on_the_results": {"doubts": ["Each slab's structure was made without spin, and wasn't made again where a single point found a lower state, to keep the steps buckled. ", "By the path's end, Si2–Si57 formed, and Si1–Si57 parted too. The equation doesn't show that, and the energies include it.", "The single point of the path's start has a force of 0.10 eV/Å, where the run that made its structure had 0.02. That run had no spin, and the single point has moments.", "The single point of the saddle, whose energy is the one used, lies 0.12 eV below the run that made its structure, so the two are probably in different electronic states."]}, "run_times": ["relaxations with the learned potential PET-MAD and D3(BJ) (273 atoms): 119 s on 8 vCPUs (AMD EPYC).", "r²SCAN+rVV10 relaxation in our DFT code, with the learned potential PET-MAD choosing the steps, 7 runs (268 to 273 atoms): 186 to 1,388 s each on 16 vCPUs (AMD EPYC, Intel Xeon).", "a run of our DFT code that needed more memory, 12 runs (268 to 273 atoms): 169 to 2,785 s each on 16 vCPUs (AMD EPYC, Intel Xeon).", "r²SCAN+rVV10 single point in our DFT code, with a search for lower electronic states, 10 runs (268 to 273 atoms): 514 to 3,560 s each on 32 vCPUs (AMD EPYC, AMD EPYC 9755, Intel Xeon).", "search for the step's paths with the learned potential PET-MAD and D3(BJ) (273 atoms): 7,988 s on 16 vCPUs (AMD EPYC).", "r²SCAN+rVV10 search for saddles and their ends in our DFT code, with the learned potential PET-MAD choosing the steps (273 atoms): 2,586 s on 16 vCPUs (AMD EPYC).", "r²SCAN+rVV10 relaxation of a molecule in our DFT code, with the learned potential PET-MAD choosing the steps (5 atoms): 43 s on 8 vCPUs (Intel Xeon).", "r²SCAN+rVV10 single point of a molecule in our DFT code, with a search for lower electronic states (5 atoms): 27 s on 8 vCPUs (Intel Xeon).", "rev-vdW-DF2 single point of a molecule in our DFT code, with a search for lower electronic states (5 atoms): 11 s on 8 vCPUs (Intel Xeon).", "RPBE single point of a molecule in our DFT code, with a search for lower electronic states (5 atoms): 7 s on 8 vCPUs (Intel Xeon).", "HSE06-D3(BJ) single point of a molecule in our DFT code, with a search for lower electronic states (5 atoms): 11 s on 8 vCPUs (Intel Xeon).", "rev-vdW-DF2 single point in our DFT code, with a search for lower electronic states (273 atoms): 538 s on 32 vCPUs (AMD EPYC).", "RPBE single point in our DFT code, with a search for lower electronic states (273 atoms): 668 s on 16 vCPUs (AMD EPYC).", "HSE06-D3(BJ) single point in our DFT code, with a search for lower electronic states (273 atoms): 121 s on one H100.", "rev-vdW-DF2 single points on 3 structures in our DFT code, with a search for lower electronic states (273 atoms): 1,110 s on 32 vCPUs (AMD EPYC).", "RPBE single points on 3 structures in our DFT code, with a search for lower electronic states (273 atoms): 2,274 s on 16 vCPUs (Intel Xeon).", "HSE06-D3(BJ) single points on 3 structures in our DFT code, with a search for lower electronic states (273 atoms): 277 s on one H100.", "r²SCAN+rVV10 force constants by finite differences in our DFT code, 4 runs (268 to 273 atoms): 3,021 to 6,133 s each on 16 vCPUs (AMD EPYC, Intel Xeon).", "r²SCAN+rVV10 force constants by finite differences in our DFT code (5 atoms): 64 s on 8 vCPUs (Intel Xeon)."]}